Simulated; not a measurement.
{"step": "CH2F2* → CHF2* + H*", "face": "Rh(100)", "about": "Part of a network of reactions for the thermal atomic layer deposition of Rh on itself. The slab was cut from the crystal at rev-vdW-DF2's lattice (a = 3.811 Å), and is 7.6 Å thick, with its lowest 60% of atoms held. In rev-vdW-DF2 its surface energy is 14% above that of the lowest face that was tried, (111). In rev-vdW-DF2's tests of this slab with Cl, CO and an adatom, a finer k-mesh than the energies' moved an energy of adsorption by up to 0.01 eV (0.6%), a wider cell (where the site was the same) by 0.007 eV (0.4%), and more held layers by 0.02 eV (1.1%), where the percentages are of those energies' mean size.", "method": "Plane-wave PAW DFT in our DFT code. rev-vdW-DF2 made the structures and vibrations, from starts that learned potentials proposed, and r²SCAN+rVV10, optB88-vdW and RPBE are single points on those structures. optB88-vdW is close kin to rev-vdW-DF2, so their agreement shows little, and RPBE has no dispersion, so it binds large fragments too weakly. A star marks what is adsorbed. Each fragment is alone in its cell on a clean face, where a film that grows is crowded and rough. Energies are electronic, with no zero-point energy unless they say so. The slab is Rh80, with its lowest 48 atoms held, in a cell of 1.16 nm² by 25 Å, with a dipole correction. Its k-mesh is 2×2 shifted for structures and 3×3 for energies, which are extrapolated from a Gaussian smearing of 0.2 eV. Each energy had a search for lower electronic states. rev-vdW-DF2's also tested for a magnet, and the other methods have spin only where it found one. Wavenumbers are with the slab held still, so by the reduced mass the stretch of a bond to one of its atoms is too low, by up to about half where that atom is much the lighter. Reactants and products are each at their lowest found, and apart, from runs that aren't among those timed here. Free molecules and solids were relaxed in rev-vdW-DF2 too, in cells and meshes of their own, and each method has one cutoff for them and the slab. Atoms count as bonded within 1.22 times the sum of their covalent radii plus 0.1 Å, and hollows of different stacking aren't told apart.", "search": "The learned potential PET-MAD began 18 scans and 40 guesses with the bonds half made, and refined the lowest, which it also tried at 24 other places. Another learned potential climbed from 32 copies of the lowest tops. DFT tried 2 of the lowest paths, and a lower one may exist. Moves between sites and conformers are taken to be faster than the step. One calculator jumped between all these structures, which is the likely cause of any warning on its trajectory's energy.", "known_errors": ["Against 15 barriers of small molecules on Ru, Rh, Ir and NiAl, derived from measurements (three are those of functionals that match molecular beams, one of them RPBE), the mean absolute error was 0.41 eV (46% of the mean size) in rev-vdW-DF2, 0.50 (55%) in r²SCAN+rVV10, 0.35 (39%) in optB88-vdW and 0.16 (18%) in RPBE. On average rev-vdW-DF2 put the 7 from the gas 0.56 eV (77%) too low, the 5 splittings on the surface 0.29 eV (31%) too low and the 3 recombinations 0.28 eV (22%) too high. In rev-vdW-DF2, 29 differences between them of over 0.2 eV (0.87 on average) were 58% off, and 86% had the right sign. So rev-vdW-DF2 missed our pass mark (0.2 eV and 25%, with differences under 50% off and 85% right in sign). RPBE met it. Trends between faces are barely tested. No measured case had a halogen, a precursor or a large ligand, or was on Mo or a silicide.", "A random 162 steps were searched again on PET-MAD alone, about three times as hard and from another seed. In rev-vdW-DF2 its top was over 0.1 eV lower (about 14% of a typical barrier) in 24, and that much higher in 11. Only 10 of the lower ones were converged saddles that lead to the products, and those were at most 0.5 eV lower.", "As a test of the program alone, VASP made r²SCAN+rVV10 single points on the same structures for 1099 steps of smaller fragments without spin. Its barriers differed from our DFT code's by a mean 0.004 eV (0.6% of their mean size), and by at most 0.03."], "outcome": "The top is a saddle that was converged on DFT's forces, with a negative curvature along its mode. DFT relaxations from its two sides gave the structures before and after it. Those could stop at 0.05 eV/Å, so either may be a shelf and no true minimum.", "top_above_the_reactants_eV": {"rev-vdW-DF2": 0.53, "r²SCAN+rVV10": 0.47, "optB88-vdW": 0.62, "RPBE": 0.77, "range": "0.30 eV, 50% of their mean size (0.15 eV without RPBE)"}, "top_above_the_free_molecule_eV": {"rev-vdW-DF2": 0.31, "r²SCAN+rVV10": 0.13, "optB88-vdW": 0.33, "RPBE": 0.89, "range": "0.76 eV, 183% of their mean size (0.20 eV without RPBE)", "signs": "agree"}, "reaction_energy_eV": {"rev-vdW-DF2": -0.31, "r²SCAN+rVV10": -0.48, "optB88-vdW": -0.25, "RPBE": 0.04, "range": "0.52 eV, 193% of their mean size (0.23 eV without RPBE)", "signs": "differ, but only by RPBE's"}, "rates": {"about": "By transition-state theory, at kT/h over the highest in free energy of the top and the two sides, with no tunnelling, diffusion or count of equivalent paths. Where two fragments meet, a constant is per site, and is to be multiplied by both coverages. The adsorbate's atoms vibrate harmonically on a rigid slab, with imaginary modes and those under 50 cm⁻¹ raised to that, which understates the entropy of what is loosely bound.", "°C": [200, 300, 400], "forward": {"rev-vdW-DF2_zero_point_change_to_the_top_eV": -0.16, "rev-vdW-DF2_prefactor_over_the_top_at_300_°C_per_s": "3.8e+11", "log10_rate_constant_per_s": {"rev-vdW-DF2": [7.6, 8.4, 8.9], "r²SCAN+rVV10": [8.2, 8.8, 9.3], "optB88-vdW": [6.7, 7.5, 8.2], "RPBE": [5.1, 6.3, 7.1], "range": [3.1, 2.5, 2.2], "range_without_RPBE": [1.5, 1.3, 1.1]}}, "backward": {"rev-vdW-DF2_zero_point_change_to_the_top_eV": 0.01, "rev-vdW-DF2_prefactor_over_the_top_at_300_°C_per_s": "5.6e+12", "log10_rate_constant_per_s": {"rev-vdW-DF2": [3.7, 5.3, 6.4], "r²SCAN+rVV10": [2.5, 4.3, 5.6], "optB88-vdW": [3.4, 5.0, 6.2], "RPBE": [4.9, 6.3, 7.3], "range": [2.4, 2.0, 1.7], "range_without_RPBE": [1.2, 1.0, 0.8]}}, "from_the_gas": {"about": "Of an ideal gas that is trapped at every collision, and then either leaves or takes this step, on 15 sites a nm².", "collisions_per_site_and_s_at_10_Pa": [11000.0, 10000.0, 9400.0], "log10_chance_per_collision": {"rev-vdW-DF2": [-5.2, -4.7, -4.3], "r²SCAN+rVV10": [-3.4, -3.2, -3.0], "optB88-vdW": [-5.5, -4.9, -4.5], "RPBE": [-11.4, -9.8, -8.7], "range": [8.0, 6.6, 5.7], "range_without_RPBE": [2.1, 1.7, 1.5]}}}, "in_rev-vdW-DF2": {"apart": {"CH2F2*": "no bond to the slab", "CHF2*": "C to 1 Rh", "H*": "H to 2 Rh"}, "along_the_path": {"before": {"eV_against_the_top_on_the_structures_mesh": -0.49, "parting_C2–H3_Å": 1.11, "bonded": "no bond to the slab"}, "top": {"eV_against_the_top_on_the_structures_mesh": 0.0, "parting_C2–H3_Å": 1.39, "bonded": "C to 1 Rh; H to 1 Rh"}, "after": {"eV_against_the_top_on_the_structures_mesh": -0.7, "parting_C2–H3_Å": 2.52, "bonded": "C to 1 Rh; H to 2 Rh; H to 1 Rh"}}, "at_the_top": {"bonds_to_the_slab_Å": {"C2–Rh(s)": [2.27], "H3–Rh(s)": [1.69]}, "own_bonds_Å": {"F1–C2": 1.37, "C2–H3": 1.39, "C2–H4": 1.1, "C2–F5": 1.37}, "bader_charge_e": -0.1, "bader_charges_e": {"F1": -0.63, "C2": 1.04, "H3": 0.01, "H4": 0.1, "F5": -0.63}, "work_function_eV": {"clean": 5.37, "with_it": 5.44}, "d_band_centre_of_the_bonded_atoms_when_clean_eV": -1.7, "largest_move_of_a_slab_atom_Å": 0.13, "wavenumbers_cm-1": "620i 27 51 56 143 275 458 586 743 973 1013 1162 1260 1714 2937", "structure_Å": "F1 0.00 0.00 3.05; C2 -0.50 1.08 2.38; H3 0.45 1.08 1.36; H4 -1.60 1.04 2.42; F5 -0.07 2.22 3.00; Rh(s) -0.70 1.05 0.12"}}, "notes": ["In RPBE the reactant lies above the free molecule at this structure, so that method's rates here mean little.", "No barrier was sought between the gas and its adsorbed state."], "run_times": ["a search for a fragment's poses with the learned potential PET-MAD (85 atoms): 659 s on 16 vCPUs (AMD EPYC).", "a search for a step's saddles with the learned potential PET-MAD (85 atoms): 1,985 s on 16 vCPUs (Intel Xeon).", "rev-vdW-DF2 search for a saddle and its ends in our DFT code, with the learned potential PET-MAD choosing the steps (85 atoms): 709 s on 16 vCPUs (AMD EPYC).", "rev-vdW-DF2 relaxation of a slab in our DFT code (80 atoms): 67 s on 16 vCPUs (Intel Xeon).", "rev-vdW-DF2 single point on a slab in our DFT code, with a search for lower electronic states, 3 runs (80 to 85 atoms): 36 to 599 s each on 16 vCPUs (AMD EPYC, Intel Xeon).", "r²SCAN+rVV10 single point on a slab in our DFT code, with a search for lower electronic states, 2 runs (80 to 85 atoms): 157 to 437 s each on 16 vCPUs (AMD EPYC, Intel Xeon).", "optB88-vdW single point on a slab in our DFT code, with a search for lower electronic states, 2 runs (80 to 85 atoms): 66 to 129 s each on 16 vCPUs (AMD EPYC, Intel Xeon).", "RPBE single point on a slab in our DFT code, with a search for lower electronic states, 2 runs (80 to 85 atoms): 53 to 153 s each on 16 vCPUs (AMD EPYC, Intel Xeon).", "searches for saddles and their ends with a learned potential, and not DFT (85 atoms): 17 s on one shared H100.", "rev-vdW-DF2 force constants of an adsorbate by finite differences in our DFT code (85 atoms): 618 s on 16 vCPUs (AMD EPYC)."]}